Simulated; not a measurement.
{"formula": "Mg6NbGa12", "space_group": "R-3", "property": "orbital make-up of the electronic states", "method": {"name": "r²SCAN, with Löwdin's projections of the states", "program": "our DFT code", "known_error": "In our tests on 61 crystals, our DFT code and VASP agreed within 0.05 eV on a centre and 1 point on a share nine times in ten, but another choice of orbitals often changes a share by 10 to 60% of itself, and typically moves a centre by 0.1 eV, or by 0.3 for an early metal's d and 0.7 for a metal's p."}, "notes": ["Our DFT code projects the states on free atoms' orbitals, made orthogonal by Löwdin's method, and our own script averages over energy, so counts and shares are approximate.", "A shell's centre is the mean energy of the middle 80% of its filled states, over all its element's atoms, and its marks are the means around their 10% and 90% points. Its count includes its share of the bonds, so a formally empty shell has one too.", "Energies are from the Fermi level, and states are counted down to −17 eV. A shell may have gaps between its marks, so its centre is a mean and needn't be a level. Weight in a distant band can pull a mark far out, and the centre too.", "Densities of states are of both spins, and are converged to about 5%, except beside narrow peaks and in dips. Those at the Fermi level are averaged over about 0.1 eV, so beside a steep edge they take in its tail.", "The rest of the states lies in shells that aren't named, such as most elements' outer s, or in no orbital, as between the atoms. Most metals' empty p shells aren't projected on, so their neighbours' counts and shares take in part of that weight."], "values": {"filled_shells": {"Nb 4d": {"electrons_per_atom": 4.5, "centre_eV": -2.19, "lower_mark_eV": -6.3, "upper_mark_eV": -0.3}, "Ga 4s": {"electrons_per_atom": 1.3, "centre_eV": -5.92, "lower_mark_eV": -9.7, "upper_mark_eV": -1.3}, "Ga 4p": {"electrons_per_atom": 2.3, "centre_eV": -3.68, "lower_mark_eV": -8.2, "upper_mark_eV": -0.7}}, "states_at_the_fermi_level_per_eV_per_atom": 0.43, "mean_states_per_eV_per_atom_in_ranges_from_the_fermi_level": {"−1.5 to 0 eV": 0.38, "−0.3 to 0 eV": 0.43, "0 to 0.3 eV": 0.38, "0 to 1.5 eV": 0.39}, "shares_at_the_fermi_level_percent": {"Ga 4p": 50, "Nb 4d": 22, "Ga 4s": 15, "the rest": 14}, "states_at_the_fermi_level_per_eV_per_atom_of_its_element": {"Nb 4d": 1.79, "Ga 4s": 0.1, "Ga 4p": 0.34}}, "structure": {"cell": {"a": 12.872, "c": 7.07}, "sites": [["Mg", "18f", 0.0304, 0.2701, 0.3495], ["Nb", "3a", 0, 0, 0], ["Ga", "18f", 0.0112, 0.1369, 0.6798], ["Ga", "18f", 0.0732, 0.5601, 0.6648]], "relaxed_in": "r²SCAN", "starting_structure": "a calculated one from the Alexandria database"}, "ground_state": {"method": "r²SCAN", "program": "our DFT code", "energy_above_hull_meV_per_atom": 138, "magnetic_order": "none"}, "notes_on_the_results": {"notes": ["Within 1.5 eV of the Fermi level the density of states, per eV and atom and averaged over about 0.1 eV, is highest (0.45) at +1.30 eV. Within 1.5 eV of the Fermi level it is lowest (0.33) at +0.85 eV."]}, "run_times": {"this_property": ["Our DFT code, r²SCAN single point with density of states (19 atoms, 6×6×6 k-mesh, 11×11×11 k-mesh for the density of states): 96 s on 16 vCPUs (Intel Xeon)."]}}